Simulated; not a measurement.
{"formula": "Ag3TaF8", "space_group": "C2/c", "property": "relaxed structure and formation energy", "method": {"name": "r²SCAN", "program": "dft", "known_error": "On oxides and halides in our tests, it missed measured formation enthalpies by 0.07 eV per atom and volumes by 1% on average. Its competing phases and elements may have used any of our builds. Put on one zero, their energies agreed within 0.13 meV per atom in nine of ten, but about one magnetic run in fifty ended in another state."}, "notes": ["A learned potential took the relaxation's first steps, and DFT finished it. No distortion of lower symmetry was looked for, except any that an order of spins or orbitals brings, so the crystal may be unstable against one.", "The values with spin–orbit coupling rest on a further run, with no atom moved. All the others leave it out.", "The hull is built from a list of measured and predicted phases of these elements, in the same method. Most of those were relaxed by a learned potential and then loosely by DFT, which in a few left the potential's cell as it was.", "In our tests the cohesive energies of 22 transition metals missed by 0.4 eV per atom on average, and a compound carries its elements' errors in proportion.", "A label such as Ag1 counts that element's sites, in the structure's order.", "The formation energy is relative to fcc Ag, bcc Ta and F₂ molecules.", "Our list of phases has no other structure of this formula, so none was compared.", "r²SCAN puts Cu's and Ag's filled d levels too high, so such a compound's gap is typically 1 to 2 eV too narrow, and can close."], "structure": {"cell": {"a": 11.876, "b": 5.303, "c": 11.787, "beta": 117.79}, "sites": [["Ag", "4c", 0.25, 0.25, 0], ["Ag", "8f", 0.1394, 0.2176, 0.5912], ["Ta", "4e", 0, 0.3478, 0.25], ["F", "8f", 0.0501, 0.4404, 0.9104], ["F", "8f", 0.0659, 0.1473, 0.1534], ["F", "8f", 0.1501, 0.1544, 0.384], ["F", "8f", 0.1532, 0.4434, 0.7778]], "relaxed_in": "r²SCAN", "before_relaxation": {"source": "a guess, made by putting other elements into another crystal's structure, and relaxing or resizing it with learned potentials", "space_group": "C2/c", "cell": {"a": 11.84, "b": 5.547, "c": 11.623, "beta": 119.51}, "sites": [["Ag", "4c", 0.25, 0.25, 0], ["Ag", "8f", 0.137, 0.2221, 0.5991], ["Ta", "4e", 0, 0.3257, 0.25], ["F", "8f", 0.0588, 0.4682, 0.9145], ["F", "8f", 0.0605, 0.1439, 0.1431], ["F", "8f", 0.1519, 0.1308, 0.3806], ["F", "8f", 0.1553, 0.4761, 0.7768]]}}, "values": {"formation_energy_eV_per_atom": -2.383, "energy_above_hull_meV_per_atom": 0, "cohesive_energy_eV_per_atom": 4.35, "band_gap_eV": 2.67, "gap_is_direct": true, "least_direct_gap_eV": 2.67, "density_g_per_cm3": 6.64, "volume_Å3_per_atom": 13.68, "magnetic_order": "none", "formation_energy_with_spin_orbit_eV_per_atom": -2.378, "band_gap_with_spin_orbit_eV": 2.6, "least_direct_gap_with_spin_orbit_eV": 2.6, "dimensions_of_bonding": 3, "is_polar": false, "nearest_neighbours_Å": {"Ta–F": 1.97, "Ag–F": 2.33}, "neighbours": {"Ag1": "6 F (2 at 2.33, 2 at 2.52 and 2 at 2.54 Å)", "Ag2": "8 F at 2.38 to 2.80 Å", "Ta": "8 F (2 at 1.97, 4 at 2.02 and 2 at 2.03 Å) [TaF₈ square antiprism]", "F1, F3 and F4": "1 Ta at 2.02 to 2.03 Å and 3 Ag at 2.33 to 2.65 Å", "F2": "1 Ta at 1.97 Å and 2 Ag at 2.38 and 2.80 Å"}, "shortest_distances_of_other_pairs_Å": {"Ag–Ag": 3.22, "Ag–Ta": 3.63}, "lowest_mixture_of_other_formulas": [{"formula": "AgTaF6", "space_group": "P4_2/mcm", "share_of_atoms": 0.667, "formation_energy_eV_per_atom": -2.966, "structure_is_from": "the Materials Project"}, {"formula": "AgF", "space_group": "P6_3/mmc", "share_of_atoms": 0.333, "formation_energy_eV_per_atom": -1.159, "structure_is_from": "our own calculations"}], "energy_above_that_mixture_meV_per_atom": -19}, "notes_on_the_results": {"notes": ["Through its 6 F, Ag1 shares edges with 4 Ag and 2 Ta, and corners with 4 Ag (Ag–F–Ag 121 to 123°) and 2 Ta. Through its 8 F, Ag2 shares a face with 1 Ta, edges with 5 Ag and 2 Ta, and corners with 4 Ag and 1 Ta. Through its 8 F, Ta shares faces with 2 Ag, edges with 6 Ag, and corners with 4 Ag.", "The AgF in the mixture lies 20 meV per atom below a measured form, which is in space group Fm-3m (COD 9008598).", "No moments survive from a start with parallel spins.", "The band gap is direct, at Γ."]}, "run_times": {"relaxation_and_ground_state": ["The learned potential PET-MAD, first guess at the structure, which DFT may not use (24 atoms): 17 s on 4 vCPUs (AMD EPYC).", "r²SCAN single point, 2 runs (24 atoms): 10 s (25 k-points) and 20 s (30 k-points, spin-polarised) on 4 vCPUs (AMD EPYC).", "r²SCAN single point (24 atoms, 128 k-points): 11 s on 16 vCPUs (AMD EPYC).", "r²SCAN relaxation (24 atoms, 30 k-points, 9 steps): 13 s on 16 vCPUs (AMD EPYC).", "r²SCAN single point with band energies (24 atoms, 30 k-points, bands at 77 k-points): 11 s on 16 vCPUs (AMD EPYC).", "r²SCAN single point with band energies (24 atoms, 30 k-points, bands at 5 k-points): 14 s on 4 vCPUs (AMD EPYC).", "r²SCAN+SOC single point with band energies (24 atoms, 25 k-points, bands at 10 k-points): 19 s on 16 vCPUs (AMD EPYC).", "Together these used 18 vCPU-minutes."]}}